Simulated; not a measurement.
{"formula": "ZrCoIrSn", "space_group": "F-43m", "property": "Mössbauer parameters", "of": {"nucleus": "193Ir"}, "method": {"name": "r²SCAN", "program": "dft", "known_error": "In our tests its isomer shifts missed 7 measured ones by 0.12 mm/s on average, of a range of 2.5, but none was in an alloy."}, "notes": ["The parameters are for atoms at rest. They are calculated with harder PAW data than usual. Velocities are for the γ ray of 73 keV.", "The hyperfine field rests on the calculated magnetic order, leaves out its orbital and dipolar parts, which can be as large, and isn't given as a value. It has hardly been tested at this nucleus, and may be several times off.", "The isomer shift is against Ir metal, from the density at the nucleus by a straight line that is fitted to the measured shifts of 7 sites. So few sites make the known error itself unsure, and five of them are complex ions, which we calculated in salts of our own choice.", "The values leave out spin–orbit coupling.", "The remaining notes are on the crystal's structure and ground state.", "r²SCAN puts the magnetic metals Cr, Fe and Co too low in energy beside many of their compounds, so one that has been made can seem unstable, most of all where that element is among its competing phases.", "r²SCAN can give a metal moments that are too large, or that the real one lacks, and can choose the wrong order."], "values": {"sites": {"Ir": {"isomer_shift_mm_per_s": 0.22, "quadrupole_splitting_mm_per_s": 0, "contact_hyperfine_field_T": null}}}, "structure": {"cell": {"a": 6.435}, "sites": [["Zr", "4a", 0, 0, 0], ["Co", "4c", 0.25, 0.25, 0.25], ["Ir", "4d", 0.75, 0.75, 0.75], ["Sn", "4b", 0.5, 0.5, 0.5]], "relaxed_in": "r²SCAN", "starting_structure": "a calculated one from the Open Quantum Materials Database"}, "ground_state": {"method": "r²SCAN", "program": "dft", "energy_above_hull_meV_per_atom": 35, "magnetic_order": "ferromagnetic"}, "notes_on_the_results": {"notes": ["At Ir the calculation gives a contact hyperfine field of +115.2 T, counted as positive along the crystal's net spin moment.", "By Löwdin's projections, Ir's d orbitals hold 8.13 electrons. These counts move charge from anions to cations, so they compare only between sites with like neighbours, and to about 0.03 electron."]}, "run_times": {"this_property": ["r²SCAN single point with electric field gradients (4 atoms, 8×8×8 k-mesh, spin-polarised, 800 eV cutoff): 61 s on 4 vCPUs (Intel Xeon).", "r²SCAN single point (4 atoms, 8×8×8 k-mesh, spin-polarised): 22 s on 4 vCPUs (Intel Xeon).", "Together these used 5.5 vCPU-minutes."]}}